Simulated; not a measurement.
{"formula": "TaNbV2O6", "space_group": "R3", "property": "altermagnetism and spin splitting", "method": {"name": "r²SCAN+U (U = 1 eV on V)", "program": "dft", "known_error": "Its classing of a given order agreed with a second analysis for all 137 antiferromagnets in our tests, so it is as sure as the calculated order and structure."}, "notes": ["The values leave out spin–orbit coupling.", "The remaining notes are on the crystal's structure and ground state.", "r²SCAN+U can choose the wrong magnetic order, or give one to a crystal that really has none."], "caution": "The crystal's structure or ground state is in some doubt; see the notes after the results.", "structure": {"cell": {"a": 5.176, "c": 14.615}, "sites": [["Ta", "3a", 0, 0, 0], ["Nb", "3a", 0, 0, 0.4988], ["V", "3a", 0, 0, 0.3107], ["V", "3a", 0, 0, 0.8094], ["O", "9b", 0.0199, 0.3349, 0.069], ["O", "9b", 0.0344, 0.6759, 0.5749]], "relaxed_in": "r²SCAN+U (U = 1 eV on V)", "starting_structure": "a calculated one from the Alexandria database"}, "values": {"is_altermagnet": false, "largest_spin_moment_within_a_sphere_μB": 2.01}, "ground_state": {"method": "r²SCAN+U", "program": "dft", "energy_above_hull_meV_per_atom": 92, "magnetic_order": "antiferromagnetic"}, "notes_on_the_results": {"notes": ["In the calculated order, spins are opposed in all of the Nb–V1 pairs at 2.75 Å and in 2/3 of the Nb–V2 pairs at 3.01 Å. An element's sites are numbered as they come in the structure. The real crystal's pattern can be another.", "It isn't an altermagnet, since a translation takes one spin's atoms to the other's, which makes the two spins' bands the same at every k-point. None of the orders that were searched is one.", "The remaining notes are on the crystal's structure and ground state.", "In its magnetic order, a distortion strains the crystal by up to 1.5% and shifts atoms by up to 0.05 Å, which is averaged out in the structure that is given.", "The crystal has moments on Nb, which has no U, and in our tests on such compounds the gap in r²SCAN+U was typically a third of HSE06's."]}}